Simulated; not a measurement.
{"formula": "Hf2CrNi", "space_group": "P4/mmm", "property": "orbital make-up of the electronic states", "method": {"name": "r²SCAN, with Löwdin's projections of the states", "program": "our DFT code", "known_error": "In our tests on 61 crystals, our DFT code and VASP agreed within 0.05 eV on a centre and 1 point on a share nine times in ten, but another choice of orbitals often changes a share by 10 to 60% of itself, and typically moves a centre by 0.1 eV, or by 0.3 for an early metal's d and 0.7 for a metal's p."}, "notes": ["Our DFT code projects the states on free atoms' orbitals, made orthogonal by Löwdin's method, and our own script averages over energy, so counts and shares are approximate.", "A shell's centre is the mean energy of the middle 80% of its filled states, over all its element's atoms, and its marks are the means around their 10% and 90% points. Its count includes its share of the bonds, so a formally empty shell has one too.", "Energies are from the Fermi level, and states are counted down to −12 eV, or −17 for Hf 5d and Cr 3d. A shell may have gaps between its marks, so its centre is a mean and needn't be a level. Weight in a distant band can pull a mark far out, and the centre too.", "Densities of states are of both spins, and are converged to about 5%, except beside narrow peaks and in dips. Those at the Fermi level are averaged over about 0.1 eV, so beside a steep edge they take in its tail.", "The rest of the states lies in shells that aren't named, such as most elements' outer s, or in no orbital, as between the atoms. Most metals' empty p shells aren't projected on, so their neighbours' counts and shares take in part of that weight.", "These states are calculated without spin–orbit coupling, which would split Hf 5d.", "The remaining notes are on the crystal's structure and ground state.", "r²SCAN puts the magnetic metals Cr, Fe and Co too low in energy beside many of their compounds, so one that has been made can seem unstable, most of all where that element is among its competing phases.", "r²SCAN can give a metal moments that are too large, or that the real one lacks, and can choose the wrong order."], "values": {"filled_shells": {"Hf 5d": {"electrons_per_atom": 3.1, "centre_eV": -2.36, "lower_mark_eV": -4.2, "upper_mark_eV": -0.5}, "Cr 3d": {"electrons_per_atom": 5.1, "centre_eV": -1.82, "lower_mark_eV": -3.3, "upper_mark_eV": -0.6}, "Ni 3d": {"electrons_per_atom": 8.8, "centre_eV": -2.37, "lower_mark_eV": -3.4, "upper_mark_eV": -1.1}}, "states_at_the_fermi_level_per_eV_per_atom": 0.83, "mean_states_per_eV_per_atom_in_ranges_from_the_fermi_level": {"−1.5 to 0 eV": 0.9, "−0.3 to 0 eV": 0.78, "0 to 0.3 eV": 0.88, "0 to 1.5 eV": 0.88}, "shares_at_the_fermi_level_percent": {"Hf 5d": 38, "Cr 3d": 26, "Ni 3d": 19, "the rest": 17}, "states_at_the_fermi_level_per_eV_per_atom_of_its_element": {"Hf 5d": 0.63, "Cr 3d": 0.88, "Ni 3d": 0.62}}, "structure": {"cell": {"a": 3.167, "c": 6.531}, "sites": [["Hf", "2g", 0, 0, 0.2549], ["Cr", "1c", 0.5, 0.5, 0], ["Ni", "1d", 0.5, 0.5, 0.5]], "relaxed_in": "r²SCAN", "starting_structure": "a calculated one from the Alexandria database"}, "ground_state": {"method": "r²SCAN", "program": "our DFT code", "energy_above_hull_meV_per_atom": 120, "magnetic_order": "ferromagnetic"}, "notes_on_the_results": {"notes": ["Within 1.5 eV of the Fermi level the density of states, per eV and atom and averaged over about 0.1 eV, is highest (1.49) at −1.35 eV. Within 1.5 eV of the Fermi level it is lowest (0.55) at −0.90 eV."]}, "run_times": {"this_property": ["Our DFT code, r²SCAN single point with density of states (4 atoms, 726 k-points, 4,410-point k-mesh for the density of states, spin-polarised): 1.8 min on 4 vCPUs (Intel Xeon).", "Our DFT code, r²SCAN single point with density of states (4 atoms, 2,312 k-points, 4,410-point k-mesh for the density of states, spin-polarised): 29 s on 16 vCPUs (AMD EPYC).", "Together these used 15 vCPU-minutes."]}}